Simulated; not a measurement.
{"material": "amorphous B₀.₆Si₀.₄N₁.₁₃ on 3C-SiC", "family": "amorphous insulators on silicon, germanium and other cubic channels", "design": {"channel": "3C-SiC", "host": "B", "guest": "Si", "share": 0.4, "nitrogen": 1}, "what": "one periodic stack of amorphous B₀.₆Si₀.₄N₁.₁₃ and 3C-SiC(001), with two interfaces", "formula": "B35C60N79Si93", "method": "A stack is periodic, with two abrupt interfaces on 3C-SiC(001), and has no native oxide, interlayer, hydrogen or fixed charge. Both of the channel's faces end in Si. The insulator has just enough extra anions to take the electrons of the faces' cut bonds. The insulator was melted and quenched between the faces by the learned potential PET-MAD, with every mass set to 25 u, under restraints that keep the channel whole, its back bonds free of anions, the anions apart and the film unpolarised. Then r²SCAN relaxed it for up to about eight steps at one k-point, with the channel's inner planes held, and lined up the two sides by the potentials at their atoms. The insulator's edges are medians over 4 cells of the glass alone, which PET-MAD quenched and r²SCAN relaxed. They are from PBE0 with 1/ε∞ of exact exchange, in one snapshot of PET-MAD's zero-point and 300 K vibrations. The channel's edges are HSE06's at r²SCAN's lattice, with the valence edge raised as spin–orbit coupling raises r²SCAN's. The code is our DFT code, but for the channel's lattice and spin–orbit shift and the glass's ε∞, which are VASP's.", "check_against_measurements": {"summary": "This method failed its check, against internal photoemission from one group on 12 channels and photoemission from seven groups on silicon. Between channels, a change in the insulator's conduction edge over the channel's valence edge was 0.68 eV off (root mean square), where 0.5 was allowed and predicting no change gives 0.70. A change of insulator was 0.69 eV off for electrons, against 0.64, and 0.87 for holes, against 0.92. Without silica, both were about twice as far off as predicting no change. Against internal photoemission, the conduction edges of insulators other than silica lay 0.5 eV too low on silicon, on average, and 0.5 eV too high on germanium. Barriers for holes were 0.7 eV too high on average, and Al₂O₃'s and HfO₂'s on silicon 0.9 to 2.3 eV too high. Nine of the alloy channels weren't compared, SiGe among them. The channel's gap, which the barrier for electrons subtracts, is unchecked, as are the density, the permittivity and the bonds.", "properties": {}}, "caveats": ["The potential feels no long-range field, and it sets where the ions near the interface end up, and so the interface's dipole. Melting eight pairs again in r²SCAN moved their mean barriers by up to 0.7 eV, and the standard errors leave that out.", "A stack has a gap if r²SCAN gives it over 0.3 eV at its one k-point. The others are averaged in, and the mean is unsound if they are the majority.", "By our own rule, a cell is partly crystallised if its cations' strongest Bragg peak is over half a perfect crystal's. Glassy ones have 0.15 to 0.4 of it, and some lie between.", "The hybrid's gaps of these glasses can miss those of real films by about 2 eV either way. Silica's is 9.9 eV against a measured 8.9 (Afanas'ev and Stesmans, 2000)."], "this_stack": {"electron_barrier_ev": 3.204, "hole_barrier_ev": -0.532, "r2scan_gap_at_one_k_point_ev": 0.078}, "mean_of_all_stacks": {"electron_barrier_ev": 2.772, "hole_barrier_ev": -0.095, "percent_with_a_gap": 60.0}, "partly_crystallised": false, "strongest_bragg_peak_of_the_cations": 0.157, "mean_atom_of_the_channel_faces": {"bonds_to_insulator_anions": 2.0, "bonds_to_insulator_cations": 0.0, "bonds_along_the_face": 0.0, "share_with_under_four_bonds": 0.0}, "largest_force_left_ev_angstrom": 0.088, "quench_ps": 13.8, "structure_from_learned_potential": {"lattice_angstrom": [[8.708, 4.354, 0.0], [-4.354, 8.708, 0.0], [0.0, 0.0, 31.387]], "sites_fractional": [["Si", 0.0001, 0.9984, 0.4136], ["Si", 0.2995, 0.0984, 0.4193], ["Si", 0.1932, 0.3917, 0.4177], ["Si", 0.5053, 0.5017, 0.4195], ["Si", 0.4031, 0.7994, 0.4198], ["Si", 0.6986, 0.902, 0.4204], ["Si", 0.5915, 0.196, 0.417], ["Si", 0.8956, 0.2965, 0.4128], ["Si", 0.805, 0.6003, 0.4164], ["Si", 0.1041, 0.6993, 0.4127], ["C", 0.2546, 0.2489, 0.3832], ["C", 0.347, 0.9472, 0.3841], ["C", 0.4557, 0.6503, 0.3844], ["C", 0.541, 0.3492, 0.3833], ["C", 0.6493, 0.0482, 0.3829], ["C", 0.7485, 0.7521, 0.3841], ["C", 0.8535, 0.4518, 0.3806], ["C", 0.9465, 0.1476, 0.3793], ["C", 0.0525, 0.8497, 0.3805], ["C", 0.1527, 0.5431, 0.3815], ["Si", 0.1005, 0.1999, 0.3469], ["Si", 0.2023, 0.9005, 0.3467], ["Si", 0.3042, 0.5987, 0.3477], ["Si", 0.3987, 0.3003, 0.3469], ["Si", 0.4985, 0.9986, 0.3481], ["Si", 0.6014, 0.7004, 0.3477], ["Si", 0.6974, 0.3996, 0.3476], ["Si", 0.796, 0.0984, 0.3464], ["Si", 0.8983, 0.8002, 0.3471], ["Si", 0.0013, 0.4986, 0.3461], ["C", 0.15, 0.05, 0.3121], ["C", 0.45, 0.15, 0.3121], ["C", 0.35, 0.45, 0.3121], ["C", 0.65, 0.55, 0.3121], ["C", 0.55, 0.85, 0.3121], ["C", 0.85, 0.95, 0.3121], ["C", 0.75, 0.25, 0.3121], ["C", 0.05, 0.35, 0.3121], ["C", 0.95, 0.65, 0.3121], ["C", 0.25, 0.75, 0.3121], ["Si", 0.0, 0.0, 0.2774], ["Si", 0.3, 0.1, 0.2774], ["Si", 0.2, 0.4, 0.2774], ["Si", 0.5, 0.5, 0.2774], ["Si", 0.4, 0.8, 0.2774], ["Si", 0.7, 0.9, 0.2774], ["Si", 0.6, 0.2, 0.2774], ["Si", 0.9, 0.3, 0.2774], ["Si", 0.8, 0.6, 0.2774], ["Si", 0.1, 0.7, 0.2774], ["C", 0.25, 0.25, 0.2428], ["C", 0.35, 0.95, 0.2428], ["C", 0.45, 0.65, 0.2428], ["C", 0.55, 0.35, 0.2428], ["C", 0.65, 0.05, 0.2428], ["C", 0.75, 0.75, 0.2428], ["C", 0.85, 0.45, 0.2428], ["C", 0.95, 0.15, 0.2428], ["C", 0.05, 0.85, 0.2428], ["C", 0.15, 0.55, 0.2428], ["Si", 0.1, 0.2, 0.2081], ["Si", 0.2, 0.9, 0.2081], ["Si", 0.3, 0.6, 0.2081], ["Si", 0.4, 0.3, 0.2081], ["Si", 0.5, 1.0, 0.2081], ["Si", 0.6, 0.7, 0.2081], ["Si", 0.7, 0.4, 0.2081], ["Si", 0.8, 0.1, 0.2081], ["Si", 0.9, 0.8, 0.2081], ["Si", 1.0, 0.5, 0.2081], ["C", 0.15, 0.05, 0.1734], ["C", 0.45, 0.15, 0.1734], ["C", 0.35, 0.45, 0.1734], ["C", 0.65, 0.55, 0.1734], ["C", 0.55, 0.85, 0.1734], ["C", 0.85, 0.95, 0.1734], ["C", 0.75, 0.25, 0.1734], ["C", 0.05, 0.35, 0.1734], ["C", 0.95, 0.65, 0.1734], ["C", 0.25, 0.75, 0.1734], ["Si", 0.0, 0.0, 0.1387], ["Si", 0.3, 0.1, 0.1387], ["Si", 0.2, 0.4, 0.1387], ["Si", 0.5, 0.5, 0.1387], ["Si", 0.4, 0.8, 0.1387], ["Si", 0.7, 0.9, 0.1387], ["Si", 0.6, 0.2, 0.1387], ["Si", 0.9, 0.3, 0.1387], ["Si", 0.8, 0.6, 0.1387], ["Si", 0.1, 0.7, 0.1387], ["C", 0.25, 0.25, 0.104], ["C", 0.35, 0.95, 0.104], ["C", 0.45, 0.65, 0.104], ["C", 0.55, 0.35, 0.104], ["C", 0.65, 0.05, 0.104], ["C", 0.75, 0.75, 0.104], ["C", 0.85, 0.45, 0.104], ["C", 0.95, 0.15, 0.104], ["C", 0.05, 0.85, 0.104], ["C", 0.15, 0.55, 0.104], ["Si", 0.1028, 0.1978, 0.0686], ["Si", 0.1999, 0.8982, 0.0698], ["Si", 0.2993, 0.6031, 0.0707], ["Si", 0.3982, 0.299, 0.0687], ["Si", 0.4966, 0.0028, 0.069], ["Si", 0.5998, 0.7025, 0.0709], ["Si", 0.7001, 0.3985, 0.0706], ["Si", 0.7985, 0.0982, 0.0698], ["Si", 0.9003, 0.8001, 0.0702], ["Si", 0.0025, 0.5013, 0.0691], ["C", 0.1444, 0.0429, 0.0343], ["C", 0.4386, 0.1516, 0.0298], ["C", 0.3546, 0.4557, 0.0359], ["C", 0.6548, 0.5512, 0.0378], ["C", 0.5476, 0.8524, 0.0365], ["C", 0.8452, 0.9465, 0.0348], ["C", 0.7464, 0.2479, 0.0347], ["C", 0.0591, 0.3501, 0.0322], ["C", 0.9554, 0.655, 0.0344], ["C", 0.2498, 0.7485, 0.0349], ["Si", 0.9908, 0.9951, 0.0005], ["Si", 0.2837, 0.0726, 0.9946], ["Si", 0.2088, 0.4262, 0.0001], ["Si", 0.5064, 0.5097, 0.0044], ["Si", 0.4032, 0.7935, 0.0018], ["Si", 0.6956, 0.8951, 0.0017], ["Si", 0.5972, 0.1987, 0.9993], ["Si", 0.9002, 0.2987, 0.0021], ["Si", 0.8035, 0.6061, 0.0035], ["Si", 0.0998, 0.7121, 0.998], ["N", 0.9711, 0.9394, 0.8235], ["N", 0.2962, 0.8985, 0.6081], ["N", 0.1374, 0.5588, 0.4925], ["N", 0.028, 0.215, 0.712], ["B", 0.9274, 0.2198, 0.8069], ["N", 0.9307, 0.6823, 0.5189], ["Si", 0.8828, 0.2721, 0.5253], ["N", 0.647, 0.5195, 0.8359], ["N", 0.1995, 0.1586, 0.9529], ["Si", 0.2664, 0.3063, 0.5854], ["B", 0.5849, 0.2886, 0.7317], ["Si", 0.0478, 0.4118, 0.6022], ["N", 0.4135, 0.9072, 0.7574], ["N", 0.5177, 0.418, 0.5226], ["B", 0.6192, 0.4728, 0.8797], ["Si", 0.4718, 0.992, 0.4895], ["B", 0.3077, 0.5494, 0.7935], ["Si", 0.7046, 0.6533, 0.8031], ["B", 0.3638, 0.8999, 0.9229], ["N", 0.9346, 0.1458, 0.9739], ["N", 0.8159, 0.9352, 0.5233], ["N", 0.7537, 0.7178, 0.5614], ["B", 0.0071, 0.635, 0.4845], ["N", 0.9595, 0.6501, 0.4415], ["N", 0.3132, 0.4204, 0.8097], ["B", 0.058, 0.1799, 0.463], ["N", 0.7201, 0.6651, 0.6343], ["B", 0.2276, 0.5207, 0.9324], ["N", 0.7504, 0.5272, 0.7648], ["N", 0.0497, 0.3223, 0.4453], ["Si", 0.08, 0.8618, 0.9116], ["N", 0.93, 0.8342, 0.6562], ["B", 0.7132, 0.1392, 0.7589], ["Si", 0.7097, 0.3957, 0.8008], ["N", 0.0545, 0.1775, 0.8285], ["N", 0.0003, 0.4051, 0.5453], ["N", 0.3196, 0.9482, 0.5102], ["Si", 0.403, 0.5265, 0.7059], ["N", 0.4234, 0.1283, 0.6638], ["N", 0.847, 0.4507, 0.9767], ["N", 0.7326, 0.3504, 0.895], ["B", 0.8577, 0.3255, 0.8733], ["Si", 0.3996, 0.7478, 0.7812], ["N", 0.729, 0.7437, 0.9736], ["N", 0.7226, 0.4571, 0.58], ["B", 0.7194, 0.7746, 0.6016], ["N", 0.4771, 0.4065, 0.8915], ["N", 0.3495, 0.6024, 0.6596], ["N", 0.9815, 0.9607, 0.7343], ["N", 0.3449, 0.9259, 0.9708], ["B", 0.1342, 0.4434, 0.5218], ["Si", 0.2079, 0.7026, 0.8652], ["B", 0.0992, 0.2558, 0.8646], ["N", 0.9778, 0.5774, 0.6081], ["N", 0.8359, 0.079, 0.6604], ["Si", 0.988, 0.1732, 0.6617], ["N", 0.688, 0.9844, 0.7695], ["B", 0.9476, 0.8003, 0.8365], ["Si", 0.0625, 0.9115, 0.687], ["N", 0.6228, 0.2687, 0.7763], ["N", 0.5053, 0.5985, 0.5985], ["N", 0.1368, 0.0687, 0.4435], ["N", 0.7653, 0.392, 0.5064], ["Si", 0.3302, 0.788, 0.6509], ["B", 0.6138, 0.6706, 0.9502], ["B", 0.7189, 0.1638, 0.6724], ["B", 0.5709, 0.0016, 0.9348], ["B", 0.7165, 0.3953, 0.4641], ["N", 0.8702, 0.1438, 0.7719], ["N", 0.2411, 0.5481, 0.8895], ["N", 0.2543, 0.7242, 0.444], ["B", 0.6429, 0.5708, 0.6058], ["N", 0.0315, 0.7439, 0.8721], ["N", 0.7398, 0.2667, 0.4401], ["N", 0.845, 0.7571, 0.8061], ["N", 0.452, 0.1355, 0.4501], ["N", 0.6647, 0.5265, 0.445], ["B", 0.9718, 0.1111, 0.7373], ["N", 0.9899, 0.293, 0.8957], ["N", 0.3509, 0.4718, 0.4572], ["N", 0.2655, 0.1286, 0.5856], ["N", 0.5722, 0.7616, 0.7906], ["N", 0.6543, 0.254, 0.6409], ["N", 0.6708, 0.1824, 0.714], ["B", 0.8306, 0.943, 0.6423], ["B", 0.4608, 0.0039, 0.6687], ["B", 0.4521, 0.3821, 0.9342], ["N", 0.726, 0.9214, 0.609], ["N", 0.3891, 0.3747, 0.619], ["N", 0.9077, 0.5774, 0.6978], ["B", 0.8294, 0.7889, 0.5293], ["N", 0.952, 0.144, 0.4937], ["Si", 0.8767, 0.5786, 0.5617], ["N", 0.791, 0.1839, 0.5639], ["Si", 0.3618, 0.9917, 0.5599], ["N", 0.3015, 0.3867, 0.9495], ["N", 0.2259, 0.8394, 0.6951], ["B", 0.8319, 0.5484, 0.73], ["N", 0.4638, 0.8677, 0.6799], ["N", 0.0429, 0.8546, 0.9673], ["N", 0.9377, 0.3056, 0.6284], ["N", 0.4755, 0.655, 0.9724], ["N", 0.363, 0.6, 0.7515], ["N", 0.2631, 0.3769, 0.5323], ["N", 0.8576, 0.9559, 0.4456], ["Si", 0.7738, 0.2979, 0.6052], ["Si", 0.8645, 0.9325, 0.7786], ["B", 0.0261, 0.0444, 0.8479], ["N", 0.2533, 0.8302, 0.902], ["B", 0.3575, 0.8827, 0.7156], ["N", 0.5456, 0.8655, 0.4515], ["B", 0.2172, 0.0297, 0.618], ["N", 0.157, 0.5694, 0.97], ["N", 0.562, 0.3643, 0.9687], ["N", 0.5445, 0.0219, 0.5427], ["B", 0.4133, 0.5264, 0.6222], ["Si", 0.4853, 0.2828, 0.6537], ["N", 0.6578, 0.5783, 0.9181], ["N", 0.109, 0.047, 0.6494], ["Si", 0.7122, 0.0205, 0.5614], ["N", 0.4917, 0.3765, 0.7034], ["B", 0.8764, 0.0096, 0.4884], ["B", 0.6511, 0.4241, 0.5358], ["Si", 0.3244, 0.4117, 0.8612], ["B", 0.3879, 0.4123, 0.5078], ["Si", 0.8905, 0.6583, 0.6513], ["B", 0.2513, 0.2618, 0.9259], ["N", 0.2826, 0.6872, 0.8167], ["N", 0.8508, 0.3263, 0.8272], ["N", 0.4943, 0.9431, 0.9061], ["N", 0.6433, 0.0462, 0.9701], ["N", 0.2385, 0.2676, 0.881], ["B", 0.2559, 0.5939, 0.4666], ["Si", 0.7237, 0.4343, 0.9398], ["B", 0.5706, 0.8971, 0.7705], ["Si", 0.0284, 0.1564, 0.9287], ["N", 0.032, 0.0215, 0.895]]}, "structure_after_r2scan": {"lattice_angstrom": [[8.708, 4.354, 0.0], [-4.354, 8.708, 0.0], [0.0, 0.0, 31.387]], "sites_fractional": [["Si", 0.0006, 0.9985, 0.4132], ["Si", 0.3006, 0.0987, 0.4188], ["Si", 0.1955, 0.3938, 0.4173], ["Si", 0.5051, 0.502, 0.4187], ["Si", 0.4033, 0.7997, 0.4193], ["Si", 0.699, 0.9013, 0.4197], ["Si", 0.5923, 0.1953, 0.416], ["Si", 0.8975, 0.2964, 0.4124], ["Si", 0.8051, 0.6, 0.4159], ["Si", 0.104, 0.6995, 0.4122], ["C", 0.2553, 0.2498, 0.3827], ["C", 0.3469, 0.9473, 0.3835], ["C", 0.4559, 0.6507, 0.3836], ["C", 0.541, 0.3495, 0.3826], ["C", 0.6501, 0.0477, 0.3821], ["C", 0.7487, 0.7514, 0.3834], ["C", 0.855, 0.4518, 0.3802], ["C", 0.947, 0.1473, 0.379], ["C", 0.0525, 0.8498, 0.3801], ["C", 0.1531, 0.5438, 0.381], ["Si", 0.1009, 0.2001, 0.3471], ["Si", 0.2023, 0.9006, 0.3467], ["Si", 0.3042, 0.5989, 0.3476], ["Si", 0.3989, 0.3005, 0.3469], ["Si", 0.4987, 0.9986, 0.3481], ["Si", 0.6016, 0.7003, 0.3477], ["Si", 0.6981, 0.3996, 0.3478], ["Si", 0.7967, 0.0987, 0.3464], ["Si", 0.8984, 0.8001, 0.3471], ["Si", 0.0022, 0.499, 0.3461], ["C", 0.15, 0.05, 0.3121], ["C", 0.45, 0.15, 0.3121], ["C", 0.35, 0.45, 0.3121], ["C", 0.65, 0.55, 0.3121], ["C", 0.55, 0.85, 0.3121], ["C", 0.85, 0.95, 0.3121], ["C", 0.75, 0.25, 0.3121], ["C", 0.05, 0.35, 0.3121], ["C", 0.95, 0.65, 0.3121], ["C", 0.25, 0.75, 0.3121], ["Si", 0.0, 0.0, 0.2774], ["Si", 0.3, 0.1, 0.2774], ["Si", 0.2, 0.4, 0.2774], ["Si", 0.5, 0.5, 0.2774], ["Si", 0.4, 0.8, 0.2774], ["Si", 0.7, 0.9, 0.2774], ["Si", 0.6, 0.2, 0.2774], ["Si", 0.9, 0.3, 0.2774], ["Si", 0.8, 0.6, 0.2774], ["Si", 0.1, 0.7, 0.2774], ["C", 0.25, 0.25, 0.2428], ["C", 0.35, 0.95, 0.2428], ["C", 0.45, 0.65, 0.2428], ["C", 0.55, 0.35, 0.2428], ["C", 0.65, 0.05, 0.2428], ["C", 0.75, 0.75, 0.2428], ["C", 0.85, 0.45, 0.2428], ["C", 0.95, 0.15, 0.2428], ["C", 0.05, 0.85, 0.2428], ["C", 0.15, 0.55, 0.2428], ["Si", 0.1, 0.2, 0.2081], ["Si", 0.2, 0.9, 0.2081], ["Si", 0.3, 0.6, 0.2081], ["Si", 0.4, 0.3, 0.2081], ["Si", 0.5, 1.0, 0.2081], ["Si", 0.6, 0.7, 0.2081], ["Si", 0.7, 0.4, 0.2081], ["Si", 0.8, 0.1, 0.2081], ["Si", 0.9, 0.8, 0.2081], ["Si", 1.0, 0.5, 0.2081], ["C", 0.15, 0.05, 0.1734], ["C", 0.45, 0.15, 0.1734], ["C", 0.35, 0.45, 0.1734], ["C", 0.65, 0.55, 0.1734], ["C", 0.55, 0.85, 0.1734], ["C", 0.85, 0.95, 0.1734], ["C", 0.75, 0.25, 0.1734], ["C", 0.05, 0.35, 0.1734], ["C", 0.95, 0.65, 0.1734], ["C", 0.25, 0.75, 0.1734], ["Si", 0.0, 0.0, 0.1387], ["Si", 0.3, 0.1, 0.1387], ["Si", 0.2, 0.4, 0.1387], ["Si", 0.5, 0.5, 0.1387], ["Si", 0.4, 0.8, 0.1387], ["Si", 0.7, 0.9, 0.1387], ["Si", 0.6, 0.2, 0.1387], ["Si", 0.9, 0.3, 0.1387], ["Si", 0.8, 0.6, 0.1387], ["Si", 0.1, 0.7, 0.1387], ["C", 0.25, 0.25, 0.104], ["C", 0.35, 0.95, 0.104], ["C", 0.45, 0.65, 0.104], ["C", 0.55, 0.35, 0.104], ["C", 0.65, 0.05, 0.104], ["C", 0.75, 0.75, 0.104], ["C", 0.85, 0.45, 0.104], ["C", 0.95, 0.15, 0.104], ["C", 0.05, 0.85, 0.104], ["C", 0.15, 0.55, 0.104], ["Si", 0.1024, 0.1987, 0.0683], ["Si", 0.1996, 0.8993, 0.0692], ["Si", 0.2989, 0.6036, 0.0701], ["Si", 0.3984, 0.3002, 0.0685], ["Si", 0.4966, 0.0032, 0.0687], ["Si", 0.5996, 0.7025, 0.0704], ["Si", 0.6998, 0.3992, 0.0701], ["Si", 0.7985, 0.0992, 0.0695], ["Si", 0.9001, 0.8009, 0.0698], ["Si", 0.0026, 0.502, 0.0686], ["C", 0.1445, 0.0447, 0.0338], ["C", 0.4396, 0.1536, 0.0299], ["C", 0.3542, 0.4561, 0.0354], ["C", 0.6542, 0.5512, 0.0371], ["C", 0.5476, 0.8531, 0.0362], ["C", 0.8457, 0.9478, 0.0346], ["C", 0.7467, 0.2487, 0.0344], ["C", 0.0588, 0.3517, 0.0321], ["C", 0.9548, 0.656, 0.034], ["C", 0.2492, 0.7497, 0.0343], ["Si", 0.9909, 0.9966, 0.9997], ["Si", 0.284, 0.0774, 0.9941], ["Si", 0.209, 0.426, 0.9988], ["Si", 0.5055, 0.5109, 0.0034], ["Si", 0.4028, 0.7962, 0.0012], ["Si", 0.6959, 0.8959, 0.0014], ["Si", 0.5978, 0.1997, 0.9988], ["Si", 0.9004, 0.3, 0.0015], ["Si", 0.8031, 0.6069, 0.0028], ["Si", 0.0989, 0.7131, 0.9971], ["N", 0.9606, 0.9476, 0.8232], ["N", 0.2994, 0.8996, 0.6069], ["N", 0.1382, 0.5598, 0.4916], ["N", 0.0441, 0.2085, 0.7105], ["B", 0.9316, 0.2306, 0.8043], ["N", 0.9269, 0.6816, 0.5173], ["Si", 0.8838, 0.2715, 0.5244], ["N", 0.6475, 0.5221, 0.8348], ["N", 0.201, 0.1659, 0.9524], ["Si", 0.2639, 0.3072, 0.5847], ["B", 0.582, 0.288, 0.731], ["Si", 0.0479, 0.4146, 0.601], ["N", 0.4214, 0.9126, 0.7562], ["N", 0.5175, 0.4289, 0.5239], ["B", 0.6198, 0.4729, 0.8784], ["Si", 0.4743, 0.9919, 0.4888], ["B", 0.3119, 0.5565, 0.7929], ["Si", 0.707, 0.6545, 0.8022], ["B", 0.3668, 0.9011, 0.9227], ["N", 0.9356, 0.1478, 0.9731], ["N", 0.8147, 0.9365, 0.5219], ["N", 0.7523, 0.7212, 0.5606], ["B", 0.0065, 0.6339, 0.4838], ["N", 0.9594, 0.6491, 0.4407], ["N", 0.3084, 0.4268, 0.8085], ["B", 0.0605, 0.1808, 0.4625], ["N", 0.7208, 0.6668, 0.6331], ["B", 0.2274, 0.5252, 0.9315], ["N", 0.7485, 0.5289, 0.763], ["N", 0.0522, 0.3226, 0.4443], ["Si", 0.0815, 0.8679, 0.9107], ["N", 0.9327, 0.8358, 0.6556], ["B", 0.7191, 0.1441, 0.7567], ["Si", 0.7093, 0.3973, 0.7996], ["N", 0.0558, 0.1829, 0.8267], ["N", 0.0009, 0.4052, 0.5439], ["N", 0.3213, 0.9482, 0.5088], ["Si", 0.4045, 0.5285, 0.706], ["N", 0.4192, 0.1289, 0.6613], ["N", 0.8468, 0.4517, 0.976], ["N", 0.7326, 0.3525, 0.8939], ["B", 0.8572, 0.3272, 0.8722], ["Si", 0.4061, 0.7556, 0.7809], ["N", 0.7282, 0.7446, 0.9734], ["N", 0.7286, 0.4593, 0.5787], ["B", 0.7217, 0.778, 0.6009], ["N", 0.4772, 0.409, 0.8901], ["N", 0.3592, 0.6074, 0.6586], ["N", 0.9867, 0.9601, 0.7345], ["N", 0.3471, 0.931, 0.9704], ["B", 0.1343, 0.4433, 0.5205], ["Si", 0.2109, 0.7087, 0.8643], ["B", 0.0991, 0.2609, 0.8632], ["N", 0.9789, 0.5799, 0.6073], ["N", 0.8371, 0.0812, 0.6603], ["Si", 0.9885, 0.1726, 0.6602], ["N", 0.6991, 0.9878, 0.768], ["B", 0.9483, 0.806, 0.8355], ["Si", 0.0665, 0.909, 0.6869], ["N", 0.6232, 0.2694, 0.7752], ["N", 0.5097, 0.5893, 0.5966], ["N", 0.1379, 0.0693, 0.4424], ["N", 0.7607, 0.3863, 0.505], ["Si", 0.336, 0.793, 0.6506], ["B", 0.6129, 0.6734, 0.9494], ["B", 0.7174, 0.1663, 0.6712], ["B", 0.574, 0.9995, 0.9344], ["B", 0.7153, 0.393, 0.4628], ["N", 0.8777, 0.1658, 0.7668], ["N", 0.2414, 0.5539, 0.8887], ["N", 0.2544, 0.7246, 0.443], ["B", 0.6495, 0.5699, 0.6047], ["N", 0.035, 0.7523, 0.8704], ["N", 0.7405, 0.2664, 0.4382], ["N", 0.853, 0.7529, 0.8037], ["N", 0.454, 0.1349, 0.449], ["N", 0.6652, 0.5246, 0.4438], ["B", 0.98, 0.1086, 0.737], ["N", 0.9899, 0.296, 0.8943], ["N", 0.3518, 0.4735, 0.4557], ["N", 0.2654, 0.1291, 0.5844], ["N", 0.5784, 0.7682, 0.7911], ["N", 0.6534, 0.2564, 0.6392], ["N", 0.6676, 0.1819, 0.7124], ["B", 0.8331, 0.9455, 0.6421], ["B", 0.4661, 0.0078, 0.6678], ["B", 0.453, 0.3846, 0.9329], ["N", 0.73, 0.9236, 0.6084], ["N", 0.386, 0.3764, 0.6186], ["N", 0.9124, 0.5788, 0.6972], ["B", 0.8267, 0.7896, 0.5278], ["N", 0.9518, 0.1449, 0.4919], ["Si", 0.8763, 0.5829, 0.5613], ["N", 0.7947, 0.1836, 0.5635], ["Si", 0.3623, 0.9921, 0.5589], ["N", 0.3035, 0.3921, 0.9482], ["N", 0.2321, 0.8421, 0.6945], ["B", 0.8335, 0.5506, 0.7291], ["N", 0.4706, 0.8719, 0.6787], ["N", 0.0426, 0.8567, 0.9664], ["N", 0.94, 0.3073, 0.6277], ["N", 0.4746, 0.657, 0.9719], ["N", 0.3702, 0.6074, 0.7511], ["N", 0.263, 0.3768, 0.5313], ["N", 0.8567, 0.9559, 0.4445], ["Si", 0.7759, 0.2981, 0.6047], ["Si", 0.8659, 0.9211, 0.7771], ["B", 0.0228, 0.0519, 0.8463], ["N", 0.2554, 0.835, 0.9017], ["B", 0.3653, 0.8877, 0.7147], ["N", 0.5461, 0.866, 0.4503], ["B", 0.2212, 0.0311, 0.6177], ["N", 0.1543, 0.5695, 0.9692], ["N", 0.5623, 0.365, 0.9678], ["N", 0.5458, 0.0213, 0.5419], ["B", 0.4142, 0.5255, 0.6221], ["Si", 0.4844, 0.2838, 0.6535], ["N", 0.6586, 0.5811, 0.9177], ["N", 0.1105, 0.0467, 0.649], ["Si", 0.714, 0.0212, 0.561], ["N", 0.4904, 0.3773, 0.7027], ["B", 0.876, 0.0102, 0.4874], ["B", 0.6537, 0.4272, 0.5353], ["Si", 0.3237, 0.4169, 0.8599], ["B", 0.3892, 0.4158, 0.5082], ["Si", 0.8917, 0.6606, 0.6509], ["B", 0.2533, 0.2674, 0.9244], ["N", 0.2878, 0.6954, 0.816], ["N", 0.8511, 0.3303, 0.8261], ["N", 0.5003, 0.9349, 0.9062], ["N", 0.6444, 0.0472, 0.9697], ["N", 0.2377, 0.2727, 0.8799], ["B", 0.2568, 0.5952, 0.4662], ["Si", 0.7238, 0.4358, 0.9389], ["B", 0.5787, 0.9028, 0.7699], ["Si", 0.0302, 0.1614, 0.9278], ["N", 0.0341, 0.0273, 0.8937]]}, "definitions": "The barrier for holes is the channel's valence edge less the insulator's, and that for electrons is the insulator's conduction edge less the channel's. By our own rule, the glass's valence edge passes over one filled level for every 20 anions, which in oxides usually puts it 0.2 to 0.7 eV under the highest, and with nitrogen can put it further. Its conduction edge passes over up to as many empty levels that are spread over fewer than ten atoms.", "run_times": ["r²SCAN and HSE06 on the channel's crystal in our DFT code (8 atoms): 9 s on 16 vCPUs (AMD EPYC).", "melt, quench and vibrations of the glass with PET-MAD, 6 runs (143 atoms): 1,501 to 4,120 s each on 4 vCPUs (AMD EPYC, Intel Xeon).", "r²SCAN relaxation of the glass in our DFT code, 4 runs (143 atoms): 183 to 341 s each on 16 vCPUs (Intel Xeon).", "levels of the glass in our DFT code, once with HSE06 and twice with dielectric-dependent PBE0, 4 runs (143 atoms): 163 to 369 s each on 16 vCPUs (AMD EPYC, Intel Xeon).", "r²SCAN relaxation of the glass in our DFT code, with no result, 2 runs: 175 to 1,071 s each on 16 vCPUs (AMD EPYC, Intel Xeon).", "melt and quench of the insulator on the channel with PET-MAD, 10 runs (267 atoms): 775 to 1,856 s each on 16 vCPUs (AMD EPYC, Intel Xeon).", "r²SCAN relaxation of the stack in our DFT code, 10 runs (267 atoms): 91 to 273 s each on 16 vCPUs (AMD EPYC, Intel Xeon)."]}